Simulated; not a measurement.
{"formula": "ScTa2Fe3", "space_group": "P4/mmm", "property": "altermagnetism and spin splitting", "method": {"name": "r²SCAN", "program": "dft", "known_error": "Its classing of a given order agreed with a second analysis for all 137 antiferromagnets in our tests, so it is as sure as the calculated order and structure."}, "notes": ["In the calculated order, spins are parallel out to 2.95 Å, and opposed in half of the Fe1–Fe1 pairs at 3.06 Å and in half of the Fe2–Fe2 pairs at 3.06 Å. An element's sites are numbered as they come in the structure. The real crystal's pattern can be another.", "The values leave out spin–orbit coupling.", "The remaining notes are on the crystal's structure and ground state.", "r²SCAN puts the magnetic metals Cr, Fe and Co too low in energy beside many of their compounds, so one that has been made can seem unstable, most of all where that element is among its competing phases.", "r²SCAN can give a metal moments that are too large, or that the real one lacks, and can choose the wrong order."], "caution": "The crystal's structure or ground state is in some doubt; see the notes after the results.", "structure": {"cell": {"a": 3.055, "c": 9.435}, "sites": [["Sc", "1a", 0, 0, 0], ["Ta", "2g", 0, 0, 0.3338], ["Fe", "1d", 0.5, 0.5, 0.5], ["Fe", "2h", 0.5, 0.5, 0.1868]], "relaxed_in": "r²SCAN", "starting_structure": "a calculated one from the Alexandria database"}, "values": {"is_altermagnet": false, "largest_spin_moment_within_a_sphere_μB": 1.42}, "ground_state": {"method": "r²SCAN", "program": "dft", "energy_above_hull_meV_per_atom": 75, "magnetic_order": "antiferromagnetic"}, "notes_on_the_results": {"notes": ["It isn't an altermagnet, since a translation takes one spin's atoms to the other's, which makes the two spins' bands the same at every k-point. None of the orders that were searched is one.", "The remaining notes are on the crystal's structure and ground state.", "In its magnetic order, a distortion strains the crystal by up to 1.0%, which is averaged out in the structure that is given."]}}